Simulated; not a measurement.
{"formula": "MgZr3Ti", "space_group": "C2/m", "property": "electric field gradients and quadrupole couplings", "method": {"name": "r²SCAN", "program": "dft", "known_error": "In our tests on 74 crystals, 83 quadrupole couplings of various elements lay typically 10% from the measured ones, and within 25% four times in five, though small ones can be far off."}, "notes": ["The gradients are for atoms at rest. Vzz is the tensor's principal value of largest size. A coupling is the size of eQVzz/h, for the isotope's tabulated quadrupole moment Q (Stone, IAEA, INDC(NDS)-0833, 2021). A site's number counts its element's sites in the structure's order."], "caution": "Some of these results are doubtful; see the notes after them.", "structure": {"cell": {"a": 19.591, "b": 3.141, "c": 7.349, "beta": 104.71}, "sites": [["Mg", "4i", 0.0185, 0, 0.2156], ["Zr", "4i", 0.1861, 0, 0.3785], ["Zr", "4i", 0.3769, 0, 0.988], ["Zr", "4i", 0.4092, 0, 0.4078], ["Ti", "4i", 0.2168, 0, 0.8243]], "relaxed_in": "r²SCAN", "starting_structure": "a calculated one from the Alexandria database"}, "values": {"sites": {"Mg": {"Vzz_1e21_V_per_m2": 0.97, "asymmetry": 0.97, "isotope": "25Mg", "quadrupole_coupling_size_MHz": 4.65, "highest_NQR_line_MHz": 1.24}, "Zr1": {"Vzz_1e21_V_per_m2": 3.82, "asymmetry": 0.21, "isotope": "91Zr", "quadrupole_coupling_size_MHz": 16.3, "highest_NQR_line_MHz": 4.84}, "Zr2": {"Vzz_1e21_V_per_m2": 3.81, "asymmetry": 0.7, "isotope": "91Zr", "quadrupole_coupling_size_MHz": 16.2, "highest_NQR_line_MHz": 4.51}, "Zr3": {"Vzz_1e21_V_per_m2": 3.55, "asymmetry": 0.43, "isotope": "91Zr", "quadrupole_coupling_size_MHz": 15.1, "highest_NQR_line_MHz": 4.38}, "Ti": {"Vzz_1e21_V_per_m2": 0.88, "asymmetry": 0.62, "Vzz_axis": "towards a neighbouring Zr", "isotope": "49Ti", "quadrupole_coupling_size_MHz": 5.24, "highest_NQR_line_MHz": 1.08}}}, "ground_state": {"method": "r²SCAN", "program": "dft", "energy_above_hull_meV_per_atom": 57, "magnetic_order": "none"}, "notes_on_the_results": {"notes": ["At Mg, Zr1, Zr2 and Zr3, a coarser mesh of k-points may change the gradient by up to a quarter, or by 0.04 × 10²¹ V/m² where it is small.", "Where the asymmetry is near 1, Vzz's sign and axis say little."]}, "run_times": {"this_property": ["r²SCAN single point with electric field gradients, 2 runs (10 atoms): 31 s (960 k-points) and 47 s (2,160 k-points) on 16 vCPUs (AMD EPYC)."]}}